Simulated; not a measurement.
{"fragment": "CH3N", "formula": "CH3N", "face": "θ-CuAl₂(101)", "about": "Part of a network of reactions for the thermal atomic layer deposition of CuAl2 on itself. The slab was cut from the crystal at rev-vdW-DF2's lattice (a = 6.044, c = 4.870 Å), and is 6.3 Å thick, with its lowest 42% of atoms held and Al and Cu outermost. In rev-vdW-DF2 its surface energy is 20% above that of the lowest face that was tried, (001), at chemical potentials midway between those of the film's equilibria with its two neighbouring solids. In rev-vdW-DF2's tests of this slab with Cl, CO and an adatom, a finer k-mesh than the energies' moved an energy of adsorption by up to 0.03 eV (2.5%), a wider cell (where the site was the same) by 0.01 eV (1.1%), and more held layers by 0.11 eV (10.4%), where the percentages are of those energies' mean size. By rev-vdW-DF2's static energies this ending would take up more Al even at the film's Al-poor limit, so a lone fragment here binds to a face that would probably be partly covered. The film is taken to be this form of the crystal, though it may grow in another, or be amorphous.", "method": "Plane-wave PAW DFT. rev-vdW-DF2 made the structures and vibrations, from starts that learned potentials proposed, and r²SCAN+rVV10, optB88-vdW and RPBE are single points on those structures. optB88-vdW is close kin to rev-vdW-DF2, so their agreement shows little, and RPBE has no dispersion, so it binds large fragments too weakly. A star marks what is adsorbed. Each fragment is alone in its cell on a clean face, where a film that grows is crowded and rough. Energies are electronic, with no zero-point energy unless they say so. The slab is Al48Cu24, with its lowest 30 atoms held, in a cell of 1.41 nm² by 22.5 Å, with a dipole correction. Its k-mesh is 2×2 shifted for structures and 3×3 shifted for energies, which are extrapolated from a Gaussian smearing of 0.2 eV. Each energy had a search for lower electronic states. rev-vdW-DF2's also tested for a magnet, and the other methods have spin only where it found one. Free molecules and solids were relaxed in rev-vdW-DF2 too, in cells and meshes of their own, and each method has one cutoff for them and the slab. Atoms count as bonded within 1.22 times the sum of their covalent radii plus 0.1 Å, and hollows of different stacking aren't told apart. Wavenumbers are with the slab held still, so by the reduced mass the stretch of a bond to one of its atoms is too low, by up to about half where that atom is much the lighter.", "search": "The learned potential PET-MAD relaxed 40 starts, which were made by docking it at random sites. It then tried 16 changes to the lowest. Another learned potential relaxed 96 more starts. DFT relaxed 4 of the proposed structures.", "known_errors": ["Against 9 binding energies of H, O and small molecules on Ru, Rh and Ir, derived from measurements, the mean absolute error was 0.33 eV (29% of the mean size) in rev-vdW-DF2, 0.49 (43%) in r²SCAN+rVV10, 0.33 (29%) in optB88-vdW and 0.29 (25%) in RPBE. In rev-vdW-DF2, all of them were too strong. RPBE's error is mostly that of NH₃ and two alkanes, which it binds too weakly or not at all. In rev-vdW-DF2, 7 differences between them of over 0.2 eV (0.61 on average) were 25% off, and 100% had the right sign. So rev-vdW-DF2 missed our pass mark (0.2 eV and 25%, with differences under 50% off and 85% right in sign). Trends between faces are barely tested. No measured case had a halogen, a precursor or a large ligand, or was on Mo or a compound.", "A random 75 early fragments were searched again, about three times as hard and from another seed. In rev-vdW-DF2 that found a state over 0.1 eV lower (3% of a mean formation energy) in 6 of them, by at most 0.8 eV. The larger ones among them had had about 50 to 65 starts on PET-MAD, where later ones have 112."], "first_starts_that_became_something_else_on_PET-MAD": {"HCN* + 2 H*": 1}, "formation_energy_eV": {"reaction": "CH4(g) + NH3(g) → CH3N* + 2 H2(g)", "rev-vdW-DF2": 0.24, "r²SCAN+rVV10": 0.39, "optB88-vdW": 0.1, "RPBE": 0.89, "range": "0.79 eV, 195% of their mean size (0.29 eV without RPBE)", "signs": "agree"}, "in_rev-vdW-DF2": {"bonded": "N to 2 Al and 1 Cu", "bonds_to_the_slab_Å": {"N5–Al(s)": [1.87, 1.92], "N5–Cu(s)": [2.07]}, "own_bonds_Å": {"C1–H2": 1.1, "C1–H3": 1.1, "C1–H4": 1.1, "C1–N5": 1.48}, "bader_charge_e": -1.42, "bader_charges_e": {"C1": 0.32, "H2": 0.0, "H3": 0.0, "H4": -0.0, "N5": -1.74}, "work_function_eV": {"clean": 4.6, "with_it": 4.41}, "d_band_centre_of_the_bonded_atoms_when_clean_eV": -3.3, "largest_move_of_a_slab_atom_Å": 0.6, "wavenumbers_cm-1": "124 137 156 332 373 499 1033 1090 1108 1395 1437 1444 2901 2957 2972", "poses_and_their_eV_above_it_on_the_structures_mesh": [["N to 2 Al and 1 Cu", 0.0], ["N to 3 Al", 0.25], ["N to 2 Al and 1 Cu", 0.27]], "structure_Å": "C1 0.00 0.00 2.34; H2 -0.95 -0.26 2.82; H3 0.36 0.94 2.78; H4 0.73 -0.79 2.59; N5 -0.15 0.13 0.88; Al(s) 1.32 0.27 -0.35; Cu(s) -0.55 -1.56 -0.25; Al(s) -1.48 1.08 -0.04"}, "run_times": ["a search for a fragment's poses with the learned potential PET-MAD (77 atoms): 161 s on 16 vCPUs (AMD EPYC).", "relaxations with a learned potential, and not DFT (77 atoms): 14 s on one shared H100.", "rev-vdW-DF2 relaxation of a slab, 5 runs (72 to 77 atoms): 53 to 171 s each on 16 vCPUs (Intel Xeon).", "rev-vdW-DF2 single point on a slab, with a search for lower electronic states, 3 runs (72 to 77 atoms): 18 to 378 s each on 16 vCPUs (AMD EPYC, Intel Xeon).", "r²SCAN+rVV10 single point on a slab, with a search for lower electronic states, 2 runs (72 to 77 atoms): 152 to 169 s each on 16 vCPUs (AMD EPYC, Intel Xeon).", "optB88-vdW single point on a slab, with a search for lower electronic states, 2 runs (72 to 77 atoms): 28 to 42 s each on 16 vCPUs (AMD EPYC).", "RPBE single point on a slab, with a search for lower electronic states, 2 runs (72 to 77 atoms): 21 to 37 s each on 16 vCPUs (AMD EPYC).", "rev-vdW-DF2 force constants of an adsorbate by finite differences in the DFT code (77 atoms): 444 s on 16 vCPUs (AMD EPYC)."]}